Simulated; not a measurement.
{"property": "adsorption energy", "adsorbate": "SiMe3(NEt2)", "adsorbate_name": "(diethylamino)trimethylsilane", "adsorbate_formula": "C7H19NSi", "surface": "Mo(110), with half a layer of O in threefold hollows (2×1)", "series": ["Adsorption of trimethylsilyl compounds, Me3SiX, on Mo(110), with half a layer of O in threefold hollows (2×1), changing the group X", "Adsorption of SiMe3(NEt2) on metals with adsorbed O, changing the metal, with its usual cover of O", "Adsorption of SiMe3(NEt2) on the metals, nitrides and oxides that meet in selective deposition, changing the surface"], "definition": "The energy of the slab with one adsorbate, less those of the relaxed clean slab and the free adsorbate, so that a negative one means binding. It has no zero-point, thermal or spin–orbit term.", "method": "Plane-wave PAW DFT, with a dipole correction and Gaussian smearing of 0.2 eV, extrapolated to none. r²SCAN+rVV10 relaxed the slabs at a cutoff of 570 eV with a Γ-centred 3×3 mesh. rev-vdW-DF2 and vdW-DF2 each relaxed the lowest structure and its references again, with no search of its own (so a looser form may be lower in it) and with the slab scaled to its own lattice, at 510 eV (570 for vdW-DF2). The free adsorbate is in a box, at Γ with 0.01 eV of smearing, relaxed from a conformer that the learned potential OrbMol chose. The DFT code's cutoffs are the middle of a smooth edge, and its single points have its search for lower electronic states. The slab's runs have no spin.", "slab": "The slab was cut from the bulk crystal, with 4 atomic layers. The lowest 2 are held at the bulk's places. Its cell has 64 Mo and 8 O, and one adsorbate on one side, which is 0.89 per nm².", "search": "The learned potential PET-MAD with D3 and another learned potential proposed poses from 240 starts and 48 further moves. DFT took a few steps in 10 trials, and went on to relax 4. The search was for the whole molecule, and didn't look for its reactions, whose products may lie much lower. Starts were put in contact, so a barrier may lie between the gas and a structure here.", "known_errors": "This sort of face wasn't checked against measurements. On others r²SCAN+rVV10 mostly bound small adsorbates too strongly, with mean errors of 23% for atoms, radicals and CO on bare metals, 31% for other molecules there and 41% on bare conducting compounds. Against the RPA on its own structures, on Cu, Ru, Mo and TiN, r²SCAN+rVV10 bound molecules more strongly by 0.42 eV on average (44%, in 38 cases), and atoms and radicals by 0.45 eV (12%, in 17). rev-vdW-DF2 did so by 21% and 13%. In 70 random cases, two searches that were at least as thorough as this one differed by over 0.05 eV in five (by up to 1.2 eV, or about 50%), and in a sixth only one of them found a minimum with the molecule whole. So a lower structure is missed in a few per cent or more. In 25 cases, 1.3 to 2 times the area moved the energy by 0.02 eV on average (1%), and 0.19 at most. On ten metallic faces two more held layers moved CO's and O's energies by 0.06 eV on average (2%), and by 0.13 at most.", "notes": ["The pattern of O is borrowed from W(110)."], "adsorption_energy_eV": {"r²SCAN+rVV10": -0.98, "rev-vdW-DF2": -0.83, "vdW-DF2": -0.73}, "agreement": "The 3 functionals agree on the sign. They span 0.25 eV, or 26% of r²SCAN+rVV10's value.", "log10_of_the_desorption_rate_per_s": {"about": "Only an estimate, which takes the binding energy for the barrier. Its prefactor of 1e16 per second is assumed, and could be off by two or three powers of ten. Each 0.1 eV of error in the energy is about another, and r²SCAN+rVV10 mostly binds too strongly, so the true rate is probably higher, and may lie outside the range. A reaction may come first.", "150 °C": {"r²SCAN+rVV10": 4, "range_over_the_functionals": [4, 7]}, "300 °C": {"r²SCAN+rVV10": 7, "range_over_the_functionals": [7, 10]}}, "in_r²SCAN+rVV10": {"geometry": {"about": "A bond here is a distance within 0.4 Å of the sum of two covalent radii, or 0.3 Å with H, and a partial one within about 0.7 Å.", "binding": "Its H is near enough to the surface's Mo for a long or partial bond.", "bonds_to_the_surface": {"adsorbate H (which had bonds to 1 C) to surface Mo (which had 1 O among its neighbours)": {"ang": [2.33], "bond_index_ICOBI": [0.06]}}, "height_of_its_lowest_C_over_the_outermost_O_ang": 2.15, "its_most_changed_bonds_free_and_adsorbed_ang": {"C–H": [[1.096, 1.148], [1.096, 1.092], [1.091, 1.094], [1.092, 1.095]], "C–N": [[1.454, 1.426], [1.457, 1.461]], "Si–N": [[1.728, 1.75]]}, "largest_move_in_the_slab_but_for_H_ang": {"Mo": 0.05}, "shortest_distance_to_its_periodic_images_ang": 4.05}, "parts_of_the_energy_eV": {"straining_the_slab": 0.02, "straining_the_adsorbate": 0.14, "between_its_periodic_images_without_the_slab": -0.01, "joining_the_two_in_those_shapes": -1.13}, "rVV10's_term_within_the_whole_eV": -0.7, "bader_charges_e": {"net_on_the_adsorbate's_atoms": 0.11, "at_its_closest_bonds_before_and_after": {"adsorbate H (which had bonds to 1 C)": [-0.02, -0.1], "surface Mo (which had 1 O among its neighbours)": [0.37, 0.4]}}, "dipole_of_the_free_adsorbate_debye": 0.35, "work_function_clean_and_covered_eV": [5.17, 4.38], "d_band_centre_of_the_clean_site_from_the_fermi_level_eV": {"Mo": -0.37}, "other_relaxed_structures": [{"binding": "No atom of it is within bonding distance of the surface, and it has no ordinary hydrogen bond.", "energy_from_the_same_zero_eV": -0.96}], "structure": {"about": "In Å, from the slab's nearest atom, with z along the outward normal.", "cell_ang": [[10.891, 0.0, 0.0], [-3.63, 10.268, 0.0], [0.0, 0.0, 29.0]], "adsorbate": ["Si 1.89 0.51 4.59", "C 2.10 0.25 6.44", "H 2.37 -0.77 6.70", "H 1.18 0.51 6.98", "H 2.90 0.90 6.81", "C 3.45 -0.12 3.77", "H 3.45 -1.21 3.67", "H 3.55 0.29 2.76", "H 4.34 0.17 4.33", "C 1.69 2.33 4.26", "H 1.55 2.56 3.21", "H 2.59 2.85 4.60", "H 0.84 2.76 4.81", "C 0.04 -2.74 3.48", "C 0.23 -1.70 4.58", "N 0.45 -0.34 4.09", "C -0.58 0.22 3.29", "C -2.00 0.10 3.84", "H -0.13 -3.73 3.92", "H -0.83 -2.51 2.86", "H 0.93 -2.79 2.85", "H -0.64 -1.73 5.26", "H 1.09 -1.98 5.18", "H -0.35 1.27 3.09", "H -0.60 -0.25 2.24", "H -2.33 -0.94 3.88", "H -2.04 0.52 4.84", "H -2.70 0.63 3.20"], "nearest_atoms_of_the_slab": ["Mo 0.00 0.00 0.00", "O -4.03 0.85 1.14", "O 0.51 3.41 1.14", "O 2.34 -1.72 1.13", "O 1.46 0.86 1.14", "O -2.21 -4.29 1.14", "Mo 2.86 -0.10 0.01", "Mo 0.91 -2.56 -0.05", "O -3.12 -1.72 1.14", "Mo -1.69 -2.67 0.01", "Mo -2.59 -0.10 0.02", "Mo 1.95 2.47 0.01", "O 3.23 -4.29 1.14", "Mo 5.45 0.01 -0.05", "Mo -0.90 2.58 -0.06", "Mo -3.49 2.47 0.02", "Mo 4.55 2.58 -0.05", "Mo 1.82 -5.12 -0.04"]}}, "as_the_other_functionals_relaxed_it": {"rev-vdW-DF2": {"lattice_longer_by_percent": 0.1, "distance_from_its_H_to_Mo_ang": 2.41}, "vdW-DF2": {"lattice_longer_by_percent": 2.7, "binding": "No atom of it is within bonding distance of the surface, and it has no ordinary hydrogen bond.", "distance_from_its_H_to_Mo_ang": 2.76}}, "orbital_levels_from_the_vacuum_eV": {"about": "An empty level within 1.2 eV of the vacuum is left out.", "r²SCAN+rVV10": {"free_adsorbate": {"highest_filled": -4.85}}}, "runs_below": "They are those on the slab with its adsorbate, and any that ran out of memory. The references' had like inputs, and are left out with their warnings. The first steps were stopped after six on purpose, which the DFT code can call a failure.", "run_times": ["relaxations with a learned potential, and not DFT (100 atoms): 44 s on one shared H100.", "search for poses with the learned potential PET-MAD-S 1.6.0 and D3 (100 atoms): 1,583 s on 16 vCPUs (AMD EPYC).", "r²SCAN+rVV10 first steps from several poses in the DFT code, 3 runs (100 atoms): 1,078 to 2,766 s each on 8 vCPUs (AMD EPYC).", "r²SCAN+rVV10 relaxation, 4 runs (100 atoms): 232 to 1,646 s each on 8 vCPUs (AMD EPYC).", "r²SCAN+rVV10 single point, 4 runs (100 atoms): 236 to 675 s each on 16 vCPUs (AMD EPYC).", "run in the DFT code that needed more memory, 2 runs: 132 to 353 s each on 8 vCPUs (AMD EPYC).", "rev-vdW-DF2 relaxation (100 atoms): 1,389 s on 8 vCPUs (AMD EPYC).", "rev-vdW-DF2 single point (100 atoms): 72 s on 16 vCPUs (AMD EPYC).", "vdW-DF2 relaxation (100 atoms): 480 s on 16 vCPUs (AMD EPYC).", "vdW-DF2 single point (100 atoms): 93 s on 16 vCPUs (AMD EPYC)."]}